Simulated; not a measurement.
{"formula": "RhAsSe", "space_group": "P2_13", "property": "Seebeck coefficient against doping and temperature", "of": {"carriers": "electrons"}, "method": {"name": "Boltzmann equation at a constant relaxation time, on r²SCAN's bands with spin–orbit coupling", "program": "The DFT code and BoltzTraP2 26.3.1", "known_error": "In our only tests with gaps over 1 eV in r²SCAN, on three oxides and TiCoSb, whose gaps reach 2.2 eV, it fell short of all 14 measured coefficients, typically by a third."}, "notes": ["BoltzTraP2 interpolated the bands from 301 k-points that symmetry leaves distinct, and misses further points near the edges by about 2 meV.", "Each mass is that of one parabolic band with as many electrons and the same conductivity or Seebeck coefficient. Those are of the electrons alone, and count the undoped crystal's own among them.", "While one sign of carrier conducts, the coefficient depends on how the relaxation time changes with energy, and not on its length. The second set of values has scattering in proportion to the density of states, which in doped crystals missed measurements by more, nearly always falling short, and sometimes had the wrong sign.", "Doping only moves the Fermi level in the static crystal's bands, which is crude at 10²¹ per cm³. Phonon drag and polarons are left out, and whether the crystal can be so doped or so heated isn't calculated."], "caution": "Some of these results are doubtful; see the notes after them.", "values": {"net_doping_per_cm3": [1e+18, 1e+19, 1e+20, 1e+21], "seebeck_coefficient_microvolt_per_K": {"300 K": [-602, -406, -232, -114], "600 K": [-752, -554, -360, -188], "900 K": [-252, -601, -418, -229]}, "seebeck_coefficient_with_scattering_by_density_of_states_microvolt_per_K": {"300 K": [-489, -293, -111, -29], "600 K": [-629, -432, -241, -107], "900 K": [-71, -505, -331, -171]}, "conductivity_over_relaxation_time_1e18_per_ohm_m_s": {"300 K": [0.039, 0.38, 3.5, 24], "600 K": [0.026, 0.26, 2.6, 23], "900 K": [0.046, 0.24, 2.3, 22]}, "undoped_seebeck_coefficient_microvolt_per_K": {"600 K": 380, "900 K": 231}, "undoped_seebeck_coefficient_with_scattering_by_density_of_states_microvolt_per_K": {"600 K": 460, "900 K": 341}, "undoped_conductivity_over_relaxation_time_1e18_per_ohm_m_s": {"600 K": 0.00078, "900 K": 0.046}, "undoped_carriers_of_each_sign_per_cm3": {"600 K": 9400000000000000.0, "900 K": 6.6e+17}, "fermi_level_above_the_conduction_band_bottom_eV": {"300 K": [-0.11, -0.05, 0.02, 0.11], "600 K": [-0.3, -0.18, -0.06, 0.08], "900 K": [-0.5, -0.34, -0.16, 0.04]}, "conductivity_mass_in_electron_masses": {"300 K": [0.73, 0.74, 0.8, 1.2], "600 K": [1.1, 1.1, 1.1, 1.2], "900 K": [1.2, 1.2, 1.2, 1.3]}, "seebeck_mass_in_electron_masses": {"300 K": [2.3, 2.4, 2.7, 4.2], "600 K": [3.7, 3.7, 3.8, 4.3], "900 K": [4.0, 4.0, 4.0, 4.1]}, "highest_power_factor_over_relaxation_time_1e10_W_per_m_K2_s": {"300 K": 31, "600 K": 80, "900 K": 120}, "doping_at_that_power_factor_per_cm3": {"300 K": 1e+21, "600 K": 1e+21, "900 K": 1e+21}, "seebeck_coefficient_at_that_power_factor_microvolt_per_K": {"300 K": -114, "600 K": -188, "900 K": -229}, "gap_of_these_bands_eV": 1.07}, "structure": {"cell": {"a": 5.969}, "sites": [["Rh", "4a", 0.005, 0.005, 0.005], ["As", "4a", 0.6182, 0.6182, 0.6182], ["Se", "4a", 0.3828, 0.3828, 0.3828]], "relaxed_in": "r²SCAN", "starting_structure": "a calculated one from the Materials Project"}, "ground_state": {"method": "r²SCAN", "program": "dft", "energy_above_hull_meV_per_atom": 10, "magnetic_order": "none"}, "notes_on_the_results": {"notes": ["The undoped crystal's own electrons and holes change the coefficient by 10 μV/K or more up to 10¹⁹ per cm³ at 900 K, and the second set's often at heavier doping and lower temperature too. Those values hang on the gap, and on giving electrons and holes the same relaxation time. r²SCAN usually makes a gap too narrow. HSE06 gives these bands a gap of 1.47 eV.", "The bands have a gap of 1.07 eV, against a gap of 1.08 eV without spin–orbit coupling.", "Within 0.3 eV of their bottom, the conduction bands have minima at a point near k = (0.45, 0.45, 0.45) (one valley, in one spin–orbit branch), at a point near k = (0.5, 0.5, 0.47) (one valley, in one spin–orbit branch, 0.01 eV higher), at R (one valley, shared by 2 bands, 0.03 eV higher), at a point near k = (0.2, 0.1, 0) (12 valleys, in one spin–orbit branch, 0.07 eV higher) and further off at other points. Here k is in the reciprocal axes of the conventional cell. Valleys with a barrier of under 15 meV between them count as one. Where the coupling parts the spins, a valley that is named for a point may lie beside it.", "The undoped values hang on the gap, and the coefficient above all on the assumption that electrons and holes have the same relaxation time. At 600 K they hold only for a perfect crystal, since a real one's defects can outnumber so few carriers. At 600 K the coefficient can be tens of μV/K off, since the sums count no state over 18 kT from the Fermi level. At 300 K the gap is too wide for the sums to give them.", "The highest power factor is sought among the dopings of 10¹⁷ to 10²¹ per cm³ that give the coefficient the carriers' own sign, and leave the Fermi level within 0.5 eV of the gap. At 300, 600 and 900 K it is still rising at one of those limits.", "The remaining notes are on the crystal's structure and ground state.", "The crystal lies 10 meV per atom above another structure of this formula, one from Alexandria in space group Pca2_1.", "At its size, the gap in r²SCAN is typically 20 to 40% too narrow, by our tests, and can be under half the real one."]}, "run_times": {"this_property": ["r²SCAN+SOC single point with band energies, 4 runs (12 atoms, 54 k-points): from 16 s (bands at 22 k-points) to 65 s (bands at 155 k-points) on 16 vCPUs (AMD EPYC), summing to 2.7 min.", "BoltzTraP2, band interpolation and Boltzmann transport (12 atoms, 20 bands, 301 irreducible k-points): 15 s on 4 vCPUs (AMD EPYC).", "BoltzTraP2, band interpolation and search for valleys (12 atoms, 20 bands, 301 irreducible k-points): 11 s on 4 vCPUs (AMD EPYC).", "Together these used 45 vCPU-minutes."]}}